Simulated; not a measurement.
{"formula": "Nd3Co13B2", "space_group": "P6/mmm", "property": "magnetic moments under pressure", "method": {"name": "r²SCAN, from cells of slightly less and more volume with the shape and atoms relaxed, at 0 K", "program": "our DFT code", "known_error": "In our tests of r²SCAN on three strongly magnetic metals, the net moment's fall with pressure was within 12% of the measured one in two of them, but three times too small in YFe₂, and in 29 crystals whose d ln m/d ln V was 1 or more, another meta-GGA found no magnetic order in half, and typically differed by a factor of two in the rest; none of those tests used our PAW files with 4f in the core."}, "notes": ["The remaining notes are on the crystal's structure and ground state.", "Nd is calculated as trivalent, with its 4f electrons held in the core, so their moment and levels are left out. Its PAW file is pslibrary's, regenerated with an added f projector that was set by agreement with VASP.", "r²SCAN puts the magnetic metals Cr, Fe and Co too low in energy beside many of their compounds, so one that has been made can seem unstable, most of all where that element is among its competing phases.", "r²SCAN can give a metal moments that are too large, or that the real one lacks, and can choose the wrong order."], "caution": "Some of these results are doubtful; see the notes after them.", "values": {"log_moment_slope_with_log_volume": 1.21, "hydrostatic_bulk_modulus_GPa": 148}, "structure": {"cell": {"a": 5.101, "c": 10.603}, "sites": [["Nd", "1a", 0, 0, 0], ["Nd", "2e", 0, 0, 0.3215], ["Co", "3g", 0.5, 0, 0.5], ["Co", "4h", "1/3", "2/3", 0.3219], ["Co", "6i", 0.5, 0, 0.1364], ["B", "2c", "1/3", "2/3", 0]], "relaxed_in": "r²SCAN", "starting_structure": "a measured one from the Crystallography Open Database"}, "ground_state": {"method": "r²SCAN", "program": "our DFT code", "energy_above_hull_meV_per_atom": 66, "magnetic_order_without_4f_moments": "ferromagnetic", "kind_of_order_is_decided_in_this_method": false}, "notes_on_the_results": {"notes": ["With 2% less and more volume (steps of 0.02 in ln V), and the shape and atoms relaxed, in the same magnetic order, the pressure changes by +3.10 and −2.80 GPa, which is a bulk modulus of 148 GPa. Each 1% of volume changes a by 0.35% and c by 0.29%.", "The integral of the spin density's size, which is 1.31 μB per atom, changes by −2.34% when squeezed and by +2.51% when stretched, so d ln m/d ln V is 1.21. The net moment changes by −0.298 and +0.319 μB per formula unit.", "Its elastic constants didn't settle whether the structure is mechanically stable, and these results are for it with its symmetry kept.", "The remaining notes are on the crystal's structure and ground state.", "The magnetic order is undecided, since the lowest states are too close to rank with confidence."]}, "run_times": {"this_property": ["Our DFT code, r²SCAN relaxation in a fixed cell, 5 runs (18 atoms, 500 k-points, spin-polarised): from 36 s (2 steps) to 55 s (4 steps) on 16 vCPUs (AMD EPYC), summing to 3.8 min."]}}